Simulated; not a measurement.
{"formula": "Mg3(PO4)2", "space_group": "P2_1/c", "property": "relaxed structure and formation energy", "method": {"name": "r²SCAN", "program": "dft", "known_error": "On oxides and halides in our tests, it missed measured formation enthalpies by 0.07 eV per atom and volumes by 1% on average. Its competing phases and elements may have used any of our builds. Put on one zero, their energies agreed within 0.13 meV per atom in nine of ten, but about one magnetic run in fifty ended in another state."}, "notes": ["A learned potential took the relaxation's first steps, and DFT finished it. No distortion of lower symmetry was looked for, except any that an order of spins or orbitals brings, so the crystal may be unstable against one.", "The hull is built from a list of measured and predicted phases of these elements, in the same method. Most of those were relaxed by a learned potential and then loosely by DFT, which in a few left the potential's cell as it was.", "A label such as Mg1 counts that element's sites, in the structure's order.", "A crystal with this formula and space group has been made, but this one began from another, predicted structure, and needn't have the same arrangement of atoms.", "The formation energy is relative to hcp Mg, black P (measured enthalpies usually start from red P or else from white P, which lies higher) and O₂ molecules.", "The gap in r²SCAN is typically 20 to 30% too narrow, by our tests."], "values": {"formation_energy_eV_per_atom": -2.802, "energy_above_hull_meV_per_atom": 53, "cohesive_energy_eV_per_atom": 5.47, "band_gap_eV": 5.94, "gap_is_direct": false, "least_direct_gap_eV": 6.12, "density_g_per_cm3": 3.16, "volume_Å3_per_atom": 10.63, "magnetic_order": "none", "dimensions_of_bonding": 3, "is_polar": false, "nearest_neighbours_Å": {"P–O": 1.53, "Mg–O": 1.94}, "neighbours": {"Mg1": "6 O (2 at 2.09, 2 at 2.13 and 2 at 2.40 Å) [MgO₆ octahedron, uneven bonds, angles 79 to 101°]", "Mg2": "6 O at 1.94 to 2.29 Å [MgO₆ octahedron, uneven bonds, angles 68 to 103°]", "P": "4 O at 1.53 to 1.57 Å", "O1": "1 P at 1.53 Å and 2 Mg at 2.04 and 2.40 Å", "O2 and O4": "1 P at 1.54 to 1.55 Å and 2 Mg at 1.94 to 2.09 Å", "O3": "1 P at 1.57 Å and 3 Mg (1 at 2.13, 1 at 2.15 and 1 at 2.29 Å)"}, "shortest_distances_of_other_pairs_Å": {"Mg–Mg": 3.41}, "lowest_mixture_of_other_formulas": [{"formula": "Mg2P2O7", "space_group": "P2_1/c", "share_of_atoms": 0.846, "formation_energy_eV_per_atom": -2.772, "structure_is_from": "the Materials Project"}, {"formula": "MgO", "space_group": "Fm-3m", "share_of_atoms": 0.154, "formation_energy_eV_per_atom": -2.973, "structure_is_from": "the Materials Project"}], "energy_above_that_mixture_meV_per_atom": 1}, "measured": ["Measured: density 2.74 g/cm³ (monoclinic).", "Measured: density 2.76 g/cm³ (farringtonite, calculated from X-ray cell).", "Measured: formation enthalpy -3780 kJ/mol (powder, 298 K, tabulated thermochemical value).", "Measured: formation enthalpy -3745.1 kJ/mol (single crystal, 298 K).", "Measured: volume 12.24 Å³/atom (296 K, diffraction).", "Measured: volume 12.18 Å³/atom (diffraction)."], "structure": {"cell": {"a": 5.545, "b": 9.137, "c": 5.7, "beta": 106.91}, "sites": [["Mg", "2a", 0, 0, 0], ["Mg", "4e", 0.3539, 0.1408, 0.6004], ["P", "4e", 0.2275, 0.6413, 0.0692], ["O", "4e", 0.0082, 0.2379, 0.497], ["O", "4e", 0.2343, 0.5308, 0.2766], ["O", "4e", 0.2558, 0.5418, 0.8536], ["O", "4e", 0.4721, 0.7317, 0.1308]], "relaxed_in": "r²SCAN", "before_relaxation": {"source": "a calculated one from the Alexandria database", "space_group": "P2_1/c", "cell": {"a": 5.598, "b": 9.392, "c": 5.718, "beta": 107.17}, "sites": [["Mg", "2a", 0, 0, 0], ["Mg", "4e", 0.3558, 0.1396, 0.6018], ["P", "4e", 0.2281, 0.6388, 0.072], ["O", "4e", 0.0079, 0.2329, 0.4942], ["O", "4e", 0.2357, 0.5295, 0.2798], ["O", "4e", 0.2563, 0.5422, 0.8535], ["O", "4e", 0.4728, 0.7276, 0.1355]]}}, "notes_on_the_results": {"notes": ["Through its 6 O, Mg1 shares corners with 8 Mg (Mg–O–Mg 117 to 123°) and 6 P. Through its 6 O, Mg2 shares edges with 1 Mg and 2 P, and corners with 6 Mg (Mg–O–Mg 117 to 123°) and 2 P. Through its 4 O, P shares edges with 2 Mg, and corners with 5 Mg.", "The crystal lies 53 meV per atom above another structure of this formula, a measured one (COD 2017953) in space group P2_1/c too but with its atoms arranged differently. That structure has a formation energy of −2.855 eV per atom and 12.2 Å³ per atom, and is listed with 26 atoms in its primitive cell. On its own mesh of k-points, that structure's gap is 5.9 eV in r²SCAN.", "No moments survive from a start with parallel spins.", "The band gap is indirect, from the zone-boundary point k = (0.5, 0, 0) to Γ. The least direct gap lies at Γ. Here k is in the reciprocal axes of the conventional cell."]}, "run_times": {"relaxation_and_ground_state": ["The learned potential PET-MAD, first guess at the structure, which DFT may not use (26 atoms): 11 s on 4 vCPUs (AMD EPYC).", "r²SCAN single point (26 atoms, 32 k-points, spin-polarised): 11 s on 4 vCPUs (AMD EPYC).", "r²SCAN single point (26 atoms, 144 k-points): 9 s on 16 vCPUs (Intel Xeon).", "r²SCAN relaxation (26 atoms, 32 k-points, 5 steps): 8 s on 16 vCPUs (Intel Xeon).", "r²SCAN single point with band energies, 2 runs (26 atoms, 32 k-points): 5 s (bands at 27 k-points) and 10 s (bands at 84 k-points) on 16 vCPUs (Intel Xeon).", "r²SCAN single point with band energies (26 atoms, 32 k-points, bands at 17 k-points): 7 s on 4 vCPUs (AMD EPYC).", "Together these used 10 vCPU-minutes."]}}